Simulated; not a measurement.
{"formula": "CuSbOSe", "space_group": "Aem2", "property": "effective masses", "method": {"name": "r²SCAN without spin–orbit coupling or phonons, as the bare bands' conductivity masses, averaged over each edge's carriers at 300 K", "program": "The DFT code and BoltzTraP2 26.3.1", "known_error": "In our tests against HSE06 with spin–orbit coupling, r²SCAN's mean masses were 8% off for the electrons of 12 semiconductors and 13% off for the holes of nine, which were mostly too light."}, "notes": ["A carrier's mass is the harmonic mean over directions.", "The distance to the next band is the least at one k-point, among the states within 0.1 eV of the edge.", "Spin–orbit coupling on its heavy atoms can change the masses markedly.", "Coordinates of k are in the reciprocal axes of the conventional cell.", "The remaining notes are on the crystal's structure and ground state.", "r²SCAN puts Cu's and Ag's filled d levels too high, so such a compound's gap is typically 0.6 to 1.1 eV too narrow, and can close."], "structure": {"cell": {"a": 8.858, "b": 5.559, "c": 5.834}, "sites": [["Cu", "4a", 0, 0, 0], ["Sb", "4c", 0.3662, 0.25, 0.1527], ["O", "4b", 0.5, 0, 0.5019], ["Se", "4c", 0.1693, 0.25, 0.7833]], "relaxed_in": "r²SCAN", "starting_structure": "a calculated one from the Open Quantum Materials Database"}, "values": {"electron_mass_mₑ": 0.39, "electron_masses_by_direction_mₑ": {"along c": 0.3, "along b": 0.33, "along a": 0.7}, "electron_density_of_states_mass_mₑ": 0.41, "effective_density_of_conduction_states_at_300_K_per_cm3": 6.5e+18, "conduction_bottom_at": "zone-boundary point k = (0.5, 0, 0)", "distance_to_the_next_conduction_band_eV": 0.28, "hole_mass_mₑ": 1.1, "hole_masses_by_direction_mₑ": {"along b": 0.65, "along c": 1.4, "along a": 2.2}, "hole_density_of_states_mass_mₑ": 1.9, "effective_density_of_valence_states_at_300_K_per_cm3": 6.7e+19, "valence_top_at": "near k = (0, 0.33, 0)", "distance_to_the_next_valence_band_eV": 0.62}, "ground_state": {"method": "r²SCAN", "program": "dft", "energy_above_hull_meV_per_atom": 73, "magnetic_order": "none"}, "run_times": {"this_property": ["r²SCAN single point with band energies, 3 runs (8 atoms, 192 k-points): from 23 s (bands at 75 k-points) to 27 s (bands at 1 k-point) on 4 vCPUs (AMD EPYC), summing to 75 s.", "r²SCAN single point with band energies, 4 runs (8 atoms, 192 k-points): from 13 s (bands at 260 k-points) to 18 s (bands at 283 k-points) on 16 vCPUs (AMD EPYC), summing to 62 s.", "BoltzTraP2, band interpolation and Boltzmann transport (8 atoms, 3 bands, 662 irreducible k-points): 39 s on 4 vCPUs (AMD EPYC).", "Together these used 24 vCPU-minutes."]}}